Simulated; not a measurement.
{"formula": "AlSnF5", "space_group": "Immm", "property": "band gap", "method": {"name": "HSE06, without phonons or spin–orbit coupling, but for the values that name the coupling", "program": "dft", "known_error": "In our tests on ten ionic halides to which it gave 4 to 6 eV, HSE06 was 1.1 to 2.6 eV narrower than the measured band gap."}, "notes": ["The change that spin–orbit coupling makes to the gap is from HSE06 made self-consistent with it.", "Coordinates of k are in the reciprocal axes of the conventional cell."], "values": {"band_gap_eV": 4.95, "gap_type": "indirect", "valence_top_at": "zone-boundary point k = (0.5, 0.5, 0)", "conduction_bottom_at": "zone-boundary point k = (0, 0.5, 0.5)", "least_direct_gap_eV": 5.38, "least_direct_gap_at": "zone-boundary point k = (0.5, 0, 0.5)", "band_gap_with_spin_orbit_eV": 4.91, "least_direct_gap_with_spin_orbit_eV": 5.33}, "structure": {"cell": {"a": 3.73, "b": 6.815, "c": 8.168}, "sites": [["Al", "2a", 0, 0, 0], ["Sn", "2c", 0.5, 0.5, 0], ["F", "2b", 0, 0.5, 0.5], ["F", "4g", 0, 0.2676, 0], ["F", "4i", 0, 0, 0.2168]], "relaxed_in": "r²SCAN", "starting_structure": "a calculated one from the Materials Project"}, "ground_state": {"method": "r²SCAN", "program": "dft", "energy_above_hull_meV_per_atom": 97, "band_gap_eV": 4.09, "band_gap_with_spin_orbit_eV": 4.04, "magnetic_order": "none"}, "run_times": {"this_property": ["HSE06 single point with band energies, 2 runs (7 atoms, 45 k-points): 5 s (bands at 3 k-points) and 11 s (bands at 4 k-points) on 16 vCPUs (AMD EPYC).", "HSE06+SOC single point with band energies (7 atoms, 45 k-points, bands at 3 k-points): 30 s on 16 vCPUs (Intel Xeon).", "Together these used 12 vCPU-minutes."]}}